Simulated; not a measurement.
{"formula": "CaC2O4·H2O", "space_group": "P2_1/c", "property": "band gap", "method": {"name": "HSE06, without phonons or spin–orbit coupling, but for the values that name the coupling", "program": "dft", "known_error": "In our tests on crystals other than halides to which it gave 4 to 6 eV, HSE06 missed 14 measured band gaps by 0.4 eV on average, nearly always too narrow, and 28 edges of absorption by as much, either way."}, "notes": ["Coordinates of k are in the reciprocal axes of the conventional cell."], "structure": {"cell": {"a": 6.237, "b": 14.452, "c": 10.051, "beta": 109.91}, "sites": [["Ca", "4e", 0.0129, 0.1229, 0.0655], ["Ca", "4e", 0.0474, 0.1235, 0.4495], ["H", "4e", 0.3838, 0.7233, 0.5886], ["H", "4e", 0.4634, 0.6183, 0.932], ["H", "4e", 0.4944, 0.1219, 0.7141], ["H", "4e", 0.4811, 0.6328, 0.5471], ["C", "4e", -0.0027, 0.5726, 0.7487], ["C", "4e", 0.0326, 0.1802, 0.7581], ["C", "4e", 0.4383, 0.6164, 0.3113], ["C", "4e", 0.4918, 0.1268, 0.3211], ["O", "4e", 0.0094, 0.5342, 0.6396], ["O", "4e", 0.0071, 0.5341, 0.8623], ["O", "4e", 0.0431, 0.2191, 0.649], ["O", "4e", 0.043, 0.2184, 0.8724], ["O", "4e", 0.2301, 0.6237, 0.2931], ["O", "4e", 0.2851, 0.119, 0.3049], ["O", "4e", 0.3502, 0.6466, 0.0655], ["O", "4e", 0.3846, 0.6564, 0.6006], ["O", "4e", 0.403, 0.1043, 0.0732], ["O", "4e", 0.4269, 0.1033, 0.615]], "relaxed_in": "r²SCAN+rVV10", "starting_structure": "a measured one from the Crystallography Open Database"}, "values": {"band_gap_eV": 5.32, "gap_type": "direct", "valence_top_at": "zone-boundary point k = (0.5, 0, 0)", "conduction_bottom_at": "zone-boundary point k = (0.5, 0, 0)", "least_direct_gap_eV": 5.32, "band_gap_with_spin_orbit_eV": 5.32}, "ground_state": {"method": "r²SCAN+rVV10", "program": "dft", "energy_above_hull_meV_per_atom": 36, "band_gap_eV": 3.98, "magnetic_order": "none"}, "notes_on_the_results": {"notes": ["The valence bands are as high at the zone-boundary point k = (0.5, 0, −0.5), to within 0.01 eV.", "Spin–orbit coupling doesn't change the gap in r²SCAN on this structure, and so is taken not to change HSE06's."]}, "run_times": {"this_property": ["HSE06 single point with band energies (80 atoms, 6 k-points, bands at 6 k-points): 40 s on 32 vCPUs (AMD EPYC).", "r²SCAN single point, 2 runs (80 atoms): 11 s (12 k-points) and 23 s (48 k-points) on 16 vCPUs (AMD EPYC).", "r²SCAN single point with band energies, 2 runs (80 atoms, 12 k-points): 26 s (bands at 21 k-points) and 36 s (bands at 46 k-points) on 16 vCPUs (AMD EPYC).", "r²SCAN+SOC single point with band energies (80 atoms, 12 k-points, with a search for the band edges over many further k-points): 54 s on 16 vCPUs (AMD EPYC).", "Together these used 61 vCPU-minutes.", "Of these, the runs added for a study of the band edges with spin–orbit coupling (methods run: r²SCAN, r²SCAN+SOC) used 40 vCPU-minutes.", "A calculation may also rest on runs that weren't added for it."]}}